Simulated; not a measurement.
{"formula": "MnRh4Zn2Ge", "space_group": "P4/mmm", "property": "plasma frequency and Fermi velocity", "method": {"name": "r²SCAN", "program": "The DFT code and BoltzTraP2 26.3.1", "known_error": "In our tests on 28 metals, its plasma frequencies missed the measured ones by 13% in the median and were mostly too high, most of all in the magnets Fe and FeSn, at 1.7 and 2.6 times the measured."}, "notes": ["BoltzTraP2 interpolated the bands from 1104 irreducible k-points. The sums over the Fermi surface are at 300 K, without spin–orbit coupling, averaged over magnetic domains. The plasma frequency is Drude's, unscreened. All electrons are taken to have one mean free path λ, which isn't calculated. Correlations that make electrons heavier are left out.", "These are the figures of the magnetic order that is given, and can change much with that order.", "The remaining notes are on the crystal's structure and ground state.", "r²SCAN can give a metal moments that are too large, or that the real one lacks, and can choose the wrong order."], "structure": {"cell": {"a": 4.232, "c": 6.03}, "sites": [["Mn", "1a", 0, 0, 0], ["Rh", "4i", 0, 0.5, 0.2586], ["Zn", "1b", 0, 0, 0.5], ["Zn", "1c", 0.5, 0.5, 0], ["Ge", "1d", 0.5, 0.5, 0.5]], "relaxed_in": "r²SCAN", "starting_structure": "a calculated one from the Open Quantum Materials Database"}, "values": {"plasma_frequency_eV": 3.94, "rms_fermi_velocity_1e5_m_per_s": 4.38, "resistivity_times_mean_free_path_1e-16_ohm_m2": 14.8, "lowest_plasma_frequency_eV": 3.8, "highest_plasma_frequency_eV": 4.01, "resistivity_times_mean_free_path_along_best_axis_1e-16_ohm_m2": 14.5, "resistivity_times_mean_free_path_along_worst_axis_1e-16_ohm_m2": 15.4}, "ground_state": {"method": "r²SCAN", "program": "dft", "energy_above_hull_meV_per_atom": 10, "magnetic_order": "antiferromagnetic"}, "notes_on_the_results": {"notes": ["The plasma frequency is 4.01 eV in the ab plane and 3.80 along c, with a root mean square of 3.94. On their own k-mesh, these sums have 0.42 states per eV and atom at the Fermi level.", "The resistivity times λ is 14.5 × 10⁻¹⁶ Ω m² in the ab plane and 15.4 along c, with a harmonic mean of 14.8."]}, "run_times": {"this_property": ["r²SCAN single point with band energies, 9 runs (16 atoms, 400 k-points, spin-polarised): from 39 s (bands at 69 k-points) to 78 s (bands at 320 k-points) on 16 vCPUs (AMD EPYC), summing to 8.5 min.", "BoltzTraP2, band interpolation and Boltzmann transport, 4 runs (16 atoms, 18 bands): from 9 s (69 irreducible k-points) to 18 s (1,104 irreducible k-points) on 4 vCPUs (AMD EPYC), summing to 46 s.", "Together these used 2.3 vCPU-hours."]}}